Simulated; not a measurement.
{"formula": "SrCaPdAu", "space_group": "F-43m", "property": "Mössbauer parameters", "of": {"nucleus": "197Au"}, "method": {"name": "r²SCAN", "program": "dft", "known_error": "In our tests on ten salts, and no alloy, its splittings missed the measured ones by 0.4 mm/s on average, and by as much where they were small."}, "notes": ["The parameters are for atoms at rest. They are calculated with harder PAW data than usual. Velocities are for the γ ray of 77.3 keV.", "The line was fitted to shifts from −1.47 to +2.45 mm/s, so one outside that range may be further off.", "The values leave out spin–orbit coupling."], "values": {"sites": {"Au": {"isomer_shift_mm_per_s": null, "quadrupole_splitting_mm_per_s": 0}}}, "structure": {"cell": {"a": 7.331}, "sites": [["Sr", "4a", 0, 0, 0], ["Ca", "4b", 0.5, 0.5, 0.5], ["Pd", "4c", 0.25, 0.25, 0.25], ["Au", "4d", 0.75, 0.75, 0.75]], "relaxed_in": "r²SCAN", "starting_structure": "a calculated one from the Alexandria database"}, "ground_state": {"method": "r²SCAN", "program": "dft", "energy_above_hull_meV_per_atom": 78, "magnetic_order": "none"}, "notes_on_the_results": {"notes": ["At Au the isomer shift comes out as +7.10 mm/s.", "By Löwdin's projections, Au's d orbitals hold 9.70 electrons. These counts move charge from anions to cations, so they compare only between sites with like neighbours, and to about 0.03 electron.", "The isomer shift is against a source in Pt, from the density at the nucleus by a straight line that is fitted to the measured shifts of 12 sites. It misses those by nearly a fifth of their range, so the shift isn't given as a value."]}, "run_times": {"this_property": ["r²SCAN single point with electric field gradients, 2 runs (4 atoms, 800 eV cutoff): 38 s (16×16×16 k-mesh) and 81 s (22×22×22 k-mesh) on 4 vCPUs (Intel Xeon).", "r²SCAN single point (4 atoms, 13×13×13 k-mesh): 13 s on 4 vCPUs (Intel Xeon).", "Together these used 8.8 vCPU-minutes."]}}